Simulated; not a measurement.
{"formula": "RbNpNbO6", "space_group": "Imma", "property": "magnetic ground state among collinear orders", "method": {"name": "r²SCAN+U (U = 1 eV on Np)", "program": "dft", "known_error": "Our tests don't give its error for the magnetic order of a compound of Np or Pu, and it can choose the wrong order, or give one to a crystal that really has none."}, "notes": ["The moments are spins alone, and a site's is that within a sphere whose radius is about 0.4 of its atom's shortest bond.", "A label such as O3 counts that element's sites, in the structure's order.", "The values with spin–orbit coupling rest on a further run, with no atom moved and the spins started along c. All the others leave it out. A small change in an actinide's spin doesn't show that the coupling matters little.", "The moments on neptunium are the spins alone, without the orbital moment, which opposes the spin and is usually as large or larger. The real moments on neptunium, and their order, may be quite different, or they may vanish.", "With spin–orbit coupling a gap in r²SCAN+U is usually too narrow, so it needn't be nearer the real one than the gap without."], "caution": "Some of these results are doubtful; see the notes after them.", "structure": {"cell": {"a": 7.414, "b": 7.767, "c": 10.669}, "sites": [["Rb", "4e", 0, 0.25, 0.6095], ["Np", "4a", 0, 0, 0], ["Nb", "4c", 0.25, 0.25, 0.25], ["O", "4e", 0, 0.25, 0.3065], ["O", "4e", 0, 0.25, 0.9248], ["O", "16j", 0.1958, 0.0663, 0.1249]], "relaxed_in": "r²SCAN+U (U = 1 eV on Np)", "starting_structure": "a calculated one from the Alexandria database"}, "values": {"magnetic_order": "antiferromagnetic", "kind_of_order_is_decided_in_this_method": true, "net_moment_μB_per_formula_unit": 0.0, "site_moments_μB": {"Np": [1.05, -1.05], "O3": [0.04, -0.04]}, "with_spin_orbit": {"sizes_of_spin_moments_μB": {"Np": 0.97}}, "without_it_on_the_same_k_points": {"sizes_of_spin_moments_μB": {"Np": 1.05}}, "list_of_orders": [{"order": "the ground state's order (spins opposed in all of the Np–Np pairs at 3.88 Å, none at 6.50 Å and none at 7.41 Å)", "energy_meV_per_magnetic_atom": -6.4}, {"order": "spins opposed in all of the Np–Np pairs at 3.88 Å, half at 6.50 Å and all at 7.41 Å", "energy_meV_per_magnetic_atom": -5.7}, {"order": "spins opposed in all of the Np–Np pairs at 3.88 Å, all at 6.50 Å and none at 7.41 Å", "energy_meV_per_magnetic_atom": -5.0}, {"order": "spins opposed in half of the Np–Np pairs at 3.88 Å, half at 6.50 Å and all at 7.41 Å", "energy_meV_per_magnetic_atom": -3.1}, {"order": "parallel spins", "energy_meV_per_magnetic_atom": 0}]}, "ground_state": {"method": "r²SCAN+U", "program": "dft", "energy_above_hull_meV_per_atom": 34}, "notes_on_the_results": {"notes": ["By their coarse meshes of k-points, the list's energies can be several meV off.", "Spins are opposed in all of the Np–Np pairs at 3.88 Å. The spins form alternating (010) layers, 3.9 Å apart.", "This is the lowest state found from nine collinear starts. The list's distances and energies, per Np, are from rougher runs with fewer k-points, on the structure relaxed from parallel spins. With the full k-points, and relaxed only where that promised a gain, this state lies 6.4 meV per Np below parallel spins. Relaxing this order promised next to no gain, so its structure is the one to which the parallel start relaxed. The list leaves out further states, from −3.0 up.", "The electrons with a U may settle in several states, and this is the lowest that a search found in this cell.", "The ground state's band edges weren't searched for again with spin–orbit coupling, so its gap with that may be too wide."]}}